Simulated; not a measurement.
{"formula": "Ba6BiB3S12", "space_group": "P2_1/c", "property": "relaxed structure and ground state", "method": {"name": "MS2", "program": "VASP 6.6.1", "in_general": "The crystal is relaxed with density functional theory in VASP, a plane-wave PAW code, using MS2, a meta-GGA functional, with spin. DFT starts from a learned potential's guess (PET-MAD or PET-OMat) where that lies near the starting structure, and from the starting structure too where the guess goes far. A few collinear magnetic orders are tried wherever a moment survives, and the relaxation keeps the starting symmetry unless such an order lowers it. All this is at 0 K, for perfectly ordered crystals, without zero-point energy, spin–orbit coupling, a Hubbard U or long-range dispersion forces. VASP gives the energies, forces and stresses, and our own optimiser moves the atoms and the cell, with the stress corrected for the finite cutoff. In our tests, runs on one structure settled in states up to 0.17 eV per atom apart, and volumes were up to 8% too small.", "caveats": ["Spin–orbit coupling, which is left out, may narrow this gap. In our tests on 266 insulators with bismuth, pooled over methods from PBE and r²SCAN to hybrids and G₀W₀, it took 0.45 eV off the gap in the median, and up to 1.7."]}, "caution": "Some of these results are doubtful; see the notes after them.", "structure": {"cell": {"a": 12.975, "b": 21.187, "c": 8.428, "beta": 101.79}, "sites": [["Ba", "4e", 0.0125, 0.1571, 0.3629], ["Ba", "4e", 0.1087, 0.6328, 0.6625], ["Ba", "4e", 0.2621, 0.0826, 0.0628], ["Ba", "4e", 0.2685, 0.0112, 0.5543], ["Ba", "4e", 0.3674, 0.6383, 0.4073], ["Ba", "4e", 0.4879, 0.6652, 0.9691], ["Bi", "4e", 0.2594, 0.2466, 0.7384], ["B", "4e", 0.0569, 0.0068, 0.7687], ["B", "4e", 0.2414, 0.7213, 0.0288], ["B", "4e", 0.4715, 0.5305, 0.7342], ["S", "4e", 0.0783, 0.0171, 0.2431], ["S", "4e", 0.0931, 0.0853, 0.7096], ["S", "4e", 0.1061, 0.2056, 0.0271], ["S", "4e", 0.1461, 0.733, 0.3916], ["S", "4e", 0.1632, 0.5471, 0.3494], ["S", "4e", 0.2261, 0.6365, 0.0336], ["S", "4e", 0.2622, 0.1523, 0.419], ["S", "4e", 0.3381, 0.5561, 0.734], ["S", "4e", 0.3552, 0.7434, 0.6596], ["S", "4e", 0.4036, 0.2063, 0.1051], ["S", "4e", 0.4348, 0.087, 0.8154], ["S", "4e", 0.4934, 0.5501, 0.2076]], "relaxed_in": "MS2", "starting_structure": "a measured one from the Crystallography Open Database", "before_relaxation": {"space_group": "P2_1/c", "cell": {"a": 12.946, "b": 21.17, "c": 8.421, "beta": 101.69}, "sites": [["Ba", "4e", 0.0121, 0.1581, 0.3697], ["Ba", "4e", 0.1096, 0.6322, 0.659], ["Ba", "4e", 0.2637, 0.0824, 0.0614], ["Ba", "4e", 0.2684, 0.012, 0.5496], ["Ba", "4e", 0.369, 0.6377, 0.4052], ["Ba", "4e", 0.4862, 0.6665, 0.9697], ["Bi", "4e", 0.26, 0.247, 0.738], ["B", "4e", 0.057, 0.0057, 0.7698], ["B", "4e", 0.2371, 0.7207, 0.0279], ["B", "4e", 0.472, 0.5306, 0.7349], ["S", "4e", 0.0785, 0.0187, 0.2383], ["S", "4e", 0.0923, 0.0848, 0.7096], ["S", "4e", 0.1096, 0.2049, 0.0266], ["S", "4e", 0.135, 0.7372, 0.3934], ["S", "4e", 0.1645, 0.5486, 0.3459], ["S", "4e", 0.2303, 0.6353, 0.0316], ["S", "4e", 0.2629, 0.1525, 0.4189], ["S", "4e", 0.3371, 0.5563, 0.7297], ["S", "4e", 0.3468, 0.74, 0.659], ["S", "4e", 0.4086, 0.206, 0.1158], ["S", "4e", 0.4334, 0.0874, 0.8146], ["S", "4e", 0.4934, 0.5497, 0.2036]]}}, "values": {"volume_Å3_per_atom": 25.78, "density_g_per_cm3": 4.25, "formation_energy_eV_per_atom": -1.563, "band_gap_eV": 2.92, "least_direct_gap_eV": 2.93, "magnetic_order": "none"}, "measured": ["The calculation began from the structure of COD 4342933 (Li et al., Inorganic Chemistry, 2015, doi:10.1021/acs.inorgchem.5b00189)."], "notes_on_the_results": {"notes": ["Relaxed Ba₆BiB₃S₁₂: space group P2_1/c, 88 atoms in the primitive cell, 25.78 Å³ per atom, 4.25 g/cm³", "Neighbours: Ba1 and Ba2 have 9 S (8 at 3.10 to 3.49 and 1 at 3.96 to 3.97 Å) [more S from 4.49 Å]. Ba3 and Ba6 have 9 S at 3.15 to 3.68 Å. Ba4 has 8 S at 3.17 to 3.34 Å. Ba5 has 9 S at 3.10 to 3.48 Å. Bi has 5 S (3 at 2.57 to 2.62 and 2 at 3.36 to 3.38 Å) [BiS₃ trigonal pyramid; 1 more S at 3.55 Å]. B1, B2 and B3 have 3 S at 1.79 to 1.82 Å. S1, S2, S11 and S12 have 1 B at 1.81 to 1.82 Å and 4 Ba at 3.15 to 3.43 Å. S3 has 1 Bi at 2.59 Å and 4 Ba at 3.28 to 3.46 Å. S4 and S9 have 1 B at 1.79 to 1.81 Å and 5 Ba (4 at 3.10 to 3.48 and 1 at 3.96 to 3.97 Å). S5, S6 and S8 have 1 B at 1.81 Å and 5 Ba at 3.17 to 3.60 Å. S7 and S10 have 2 Bi (1 at 2.57 to 2.62 and 1 at 3.36 to 3.38 Å) and 4 Ba at 3.18 to 3.68 Å. The shortest Ba–B distance is 3.46 Å and Ba–Bi 3.91 Å.", "DFT ends in this structure from a learned potential's guess. From the starting structure it ends in a similar one, which isn't clearly lower.", "Formation energy: −1.563 eV per atom, from bcc Ba (space group Im-3m), rhombohedral Bi (space group R-3m), α-rhombohedral B (space group R-3m) and orthorhombic S₈ (space group Fddd).", "Magnetism: no moments survive from a start with parallel spins.", "Band gap (MS2): 2.92 eV, indirect, from a point near k = (0.46, 0.03, −0.2) to a point near k = (0.08, 0.06, −0.13). At their nearest, the two edges' k-points lie 0.18 Å⁻¹ apart. The least direct gap is 2.93 eV, at a point near k = (0.13, 0.02, −0.13). Spin–orbit coupling, which is left out, may narrow this gap. In our tests on 266 insulators with bismuth, pooled over methods from PBE and r²SCAN to hybrids and G₀W₀, it took 0.45 eV off the gap in the median, and up to 1.7. Here k is in the reciprocal axes of the conventional cell."]}, "run_times": {"this_calculation": ["The learned potential PET-MAD, first guess at the structure, which DFT may not use (88 atoms): 37 s on 4 vCPUs (AMD EPYC).", "VASP, MS2 single point, 4 runs (88 atoms): from 38 min (4 k-points, spin-polarised, light settings) to 72 min (12 k-points) on 16 vCPUs, summing to 3.6 h.", "The learned potential PET-OMat, finite-difference Hessian to precondition DFT's relaxation, 3 runs (88 atoms): 31 to 38 s each on 4 vCPUs (AMD EPYC), summing to 1.7 min.", "VASP, MS2 relaxation, 3 runs (88 atoms): from 26 min (3 k-points, 3 steps) to 55 min (4 k-points, 4 steps) on 32 vCPUs (AMD EPYC), summing to 2.1 h.", "VASP, MS2 single point with band energies (88 atoms, 6 k-points, bands at 125 k-points): 6.5 h on 32 vCPUs (AMD EPYC).", "Together these used 332 vCPU-hours."]}}